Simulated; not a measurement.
{"formula": "PdTiF6", "space_group": "R-3", "property": "refractive index and optical absorption", "method": {"name": "r²SCAN by independent particles, moved to HSE06's gap, without excitons, local fields, phonons or spin–orbit coupling", "program": "dft", "known_error": "We have no test on magnets, and in our tests on 54 other crystals with direct gaps over 1.2 eV, it missed the refractive index measured below the gap by 3% on average."}, "notes": ["In a magnet one shift for all transitions is crude, and those within an ion's own shell, which colour many such crystals, are missing.", "The onsets share the error of HSE06's gap. In our one test on a magnet of a 4d or 5d metal HSE06's gap was about 2 eV wider than the measured one, and in 44 magnetic insulators of 3d metals it missed by 0.7 eV on average.", "The remaining notes are on the crystal's structure and ground state.", "r²SCAN can choose the wrong magnetic order, or give one to a crystal that really has none."], "caution": "Some of these results are doubtful; see the notes after them.", "values": {"refractive_index_at_long_wavelengths": 1.69, "electronic_permittivity": 2.85, "refractive_index_at_589_nm": 1.72, "refractive_index_at_589_nm_by_polarisation": {"across c": 1.72, "along c": 1.74}, "birefringence_at_long_wavelengths": 0.026, "birefringence_at_589_nm": 0.031, "abbe_number": 25, "onset_of_direct_absorption_at_1_per_μm_eV": 4.15, "onset_above_band_gap_eV": 0.06, "onset_of_direct_absorption_at_10_per_μm_eV": 4.26, "direct_absorption_at_589_nm_per_μm": 0, "efficiency_of_an_ideal_solar_cell_0.5_μm_thick_by_direct_absorption_percent": 0.0}, "structure": {"cell": {"a": 5.152, "c": 14.113}, "sites": [["Pd", "3a", 0, 0, 0], ["Ti", "3b", 0, 0, 0.5], ["F", "18f", 0.0276, 0.3801, 0.2435]], "relaxed_in": "r²SCAN", "starting_structure": "a calculated one, made by putting other elements into a structure from the Materials Project or the Crystallography Open Database and relaxing it with the learned potential PET-OMat"}, "ground_state": {"method": "r²SCAN", "program": "dft", "energy_above_hull_meV_per_atom": 0, "magnetic_order": "antiferromagnetic"}, "notes_on_the_results": {"notes": ["Every transition is moved up by 1.77 eV, which makes the least direct gap 4.15 eV, as in HSE06. The band gap in HSE06 is 4.09 eV, and without phonons nothing is absorbed between the two.", "The transition across r²SCAN's least direct gap is weak: its Kane energy 2|p|²/m is 0.02 eV, as a mean over polarisations (0.01 across c and 0.06 along c). No transition at that point up to 3.0 eV higher has a mean Kane energy of 1 eV.", "The polarisations' onsets lie close together: their spread, from where one reaches 1 per μm to where all do, is 0.01 eV.", "Up to 11 eV, the mean ε₂, smoothed, has 5 peaks, of which the lowest in energy and the most prominent are 2.2 at 4.3 eV, 2.3 at 5.6 eV, 1.8 at 6.7 eV and 6.7 at 8.0 eV.", "The order of its spins splits polarisations that the given structure makes alike, so the spread of the onsets is unsure, and the birefringence may owe something to that order.", "The remaining notes are on the crystal's structure and ground state.", "Without a U, the gap in r²SCAN of a compound with moments on an open d shell can be several times too narrow."]}, "run_times": {"this_property": ["HSE06 single point with band energies (16 atoms, 32 k-points, bands at 1 k-point, spin-polarised): 47 s on 16 vCPUs (AMD EPYC).", "r²SCAN single point with independent-particle optics, 2 runs (16 atoms, 256 k-points, spin-polarised): 32 s (1 k-point for the optics, 43 empty bands) and 37 min (68 empty bands) on 16 vCPUs (AMD EPYC).", "Together these used 10 vCPU-hours."]}}